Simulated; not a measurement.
{"formula": "NiAlSi", "space_group": "R-3m", "property": "relaxed structure and formation energy", "method": {"name": "r²SCAN", "program": "dft", "known_error": "On alloys and other crystals with few anions or none in our tests, it missed measured formation enthalpies by 0.05 eV per atom and volumes by 1.5% on average. Its competing phases and elements may have used any of our builds. Put on one zero, their energies agreed within 0.13 meV per atom in nine of ten, but about one magnetic run in fifty ended in another state."}, "notes": ["A learned potential took the relaxation's first steps, and DFT finished it. No distortion of lower symmetry was looked for, except any that an order of spins or orbitals brings, so the crystal may be unstable against one.", "The hull is built from a list of measured and predicted phases of these elements, in the same method. Most of those were relaxed by a learned potential and then loosely by DFT, which in a few left the potential's cell as it was.", "In our tests the cohesive energies of 22 transition metals missed by 0.4 eV per atom on average, and a compound carries its elements' errors in proportion.", "The states at the Fermi level are averaged over about 0.1 eV.", "A label such as Ni1 counts that element's sites, in the structure's order.", "The formation energy is relative to ferromagnetic fcc Ni, fcc Al and diamond Si."], "structure": {"cell": {"a": 3.842, "c": 19.366}, "sites": [["Ni", "3a", 0, 0, 0], ["Ni", "3b", 0, 0, 0.5], ["Al", "6c", 0, 0, 0.1223], ["Si", "6c", 0, 0, 0.3772]], "relaxed_in": "r²SCAN", "before_relaxation": {"source": "a calculated one from the Alexandria database", "space_group": "R-3m", "cell": {"a": 3.845, "c": 19.831}, "sites": [["Ni", "3a", 0, 0, 0], ["Ni", "3b", 0, 0, 0.5], ["Al", "6c", 0, 0, 0.1211], ["Si", "6c", 0, 0, 0.3781]]}}, "values": {"formation_energy_eV_per_atom": -0.468, "energy_above_hull_meV_per_atom": 60, "cohesive_energy_eV_per_atom": 4.77, "band_gap_eV": 0.0, "states_at_fermi_level_per_eV_per_atom": 0.29, "unenhanced_sommerfeld_coefficient_mJ_per_K2_per_mol_of_atoms": 0.68, "density_g_per_cm3": 4.58, "volume_Å3_per_atom": 13.75, "magnetic_order": "none", "dimensions_of_bonding": 3, "is_polar": false, "nearest_neighbours_Å": {"Ni–Al": 2.37, "Ni–Si": 2.38}, "neighbours": {"Ni1": "2 Al at 2.37 Å and 6 Si at 2.38 Å", "Ni2": "6 Al at 2.38 Å and 2 Si at 2.38 Å", "Al": "4 Ni (1 at 2.37 and 3 at 2.38 Å), 3 Si at 2.69 Å and 3 Al at 2.81 Å", "Si": "4 Ni at 2.38 Å, 3 Al at 2.69 Å and 3 Si at 2.79 Å"}, "shortest_distances_of_other_pairs_Å": {"Ni–Ni": 3.84}, "lowest_mixture_of_other_formulas": [{"formula": "Ni4Al3Si5", "space_group": "P-43m", "share_of_atoms": 0.667, "formation_energy_eV_per_atom": -0.512, "structure_is_from": "our own calculations"}, {"formula": "Ni2Al3", "space_group": "P-3m1", "share_of_atoms": 0.278, "formation_energy_eV_per_atom": -0.64, "structure_is_from": "the Materials Project"}, {"formula": "Si", "share_of_atoms": 0.056}], "energy_above_that_mixture_meV_per_atom": 51}, "notes_on_the_results": {"notes": ["The crystal lies 60 meV per atom above another structure of this formula, one from Alexandria in space group F-43m. That structure has a formation energy of −0.528 eV per atom and 13.7 Å³ per atom, and is listed with 3 atoms in its primitive cell. On its own mesh of k-points, that structure's gap is zero in r²SCAN.", "No lower state came from starting with parallel spins."]}, "run_times": {"relaxation_and_ground_state": ["The learned potential PET-OMat, first guess at the structure, which DFT may not use (6 atoms): 9 s on 4 vCPUs (AMD EPYC).", "r²SCAN single point, 5 runs (6 atoms): from 6 s (400 k-points, light settings) to 10 s (400 k-points, spin-polarised, light settings) on 4 vCPUs (Intel Xeon), summing to 39 s.", "r²SCAN relaxation (6 atoms, 500 k-points, 5 steps): 12 s on 4 vCPUs (Intel Xeon).", "r²SCAN single point with band energies (6 atoms, 500 k-points, bands at 300 k-points): 15 s on 4 vCPUs (Intel Xeon).", "Together these used 5.0 vCPU-minutes."]}}